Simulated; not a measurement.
{"formula": "Fe3(PO4)2·4H2O", "space_group": "P2_1/c", "property": "effective masses", "method": {"name": "r²SCAN+U without spin–orbit coupling or phonons, as the bare bands' conductivity masses, averaged over each edge's carriers at 300 K", "program": "The DFT code and BoltzTraP2 26.3.1"}, "notes": ["A carrier's mass is the harmonic mean over directions.", "The distance to the next band is the least at one k-point, among the states within 0.1 eV of the edge.", "The moments are held in their order, which a real crystal may have lost at 300 K. Another order, even of nearly the same energy, can halve or double a heavy mass.", "Values are capped at 50 mₑ. A heavier mass is only rough, and the interpolation's noise can make it far too light.", "These masses can depend strongly on the U, and with the same U two codes differed by a quarter in one of our tests. Real carriers in such a crystal may hop as small polarons, which are left out.", "Coordinates of k are in the reciprocal axes of the conventional cell.", "The remaining notes are on the crystal's structure and ground state.", "In our tests on oxides, the gap in r²SCAN with a U missed measured ones by 0.5 eV on average, and was about as often too wide as too narrow.", "r²SCAN+U can choose the wrong magnetic order, or give one to a crystal that really has none."], "caution": "Some of these results are doubtful; see the notes after them.", "structure": {"cell": {"a": 9.263, "b": 4.682, "c": 10.545, "beta": 100.67}, "sites": [["Fe", "2a", 0, 0, 0], ["Fe", "4e", 0.3302, 0.0743, 0.1719], ["H", "4e", 0.0581, 0.0677, 0.6458], ["H", "4e", 0.0906, 0.2119, 0.2626], ["H", "4e", 0.3872, 0.5627, 0.3291], ["H", "4e", 0.4444, 0.2105, 0.908], ["P", "4e", 0.2377, 0.5339, 0.9512], ["O", "4e", 0.0979, 0.1504, 0.4073], ["O", "4e", 0.1006, 0.2433, 0.17], ["O", "4e", 0.1993, 0.71, 0.5313], ["O", "4e", 0.2901, 0.6438, 0.8291], ["O", "4e", 0.3589, 0.1462, 0.533], ["O", "4e", 0.4525, 0.1071, 0.8279]], "relaxed_in": "r²SCAN+U (U = 2.5 eV on Fe)", "starting_structure": "a measured one from the Crystallography Open Database"}, "values": {"electron_mass_mₑ": 29, "electron_masses_by_direction_mₑ": {"along b": 19, "at 17° from the normal to the bc plane": 30, "at 17° from c": "over 50"}, "electron_density_of_states_mass_mₑ": 9.0, "effective_density_of_conduction_states_at_300_K_per_cm3": 6.8e+20, "conduction_bottom_at": "Γ", "distance_to_the_next_conduction_band_of_its_spin_eV": 0.05, "hole_mass_mₑ": "over 50", "hole_masses_by_direction_mₑ": {"along b": "over 50", "along c": "over 50", "normal to the bc plane": "over 50"}, "hole_density_of_states_mass_mₑ": 24, "effective_density_of_valence_states_at_300_K_per_cm3": 3e+21, "valence_top_at": "zone-boundary point k = (0.5, 0, −0.5)", "distance_to_the_next_valence_band_of_its_spin_eV": 0.13}, "ground_state": {"method": "r²SCAN+U", "program": "dft", "energy_above_hull_meV_per_atom": 0, "magnetic_order": "antiferromagnetic"}, "notes_on_the_results": {"notes": ["Electrons, whose edge lies at Γ: 18.6 mₑ along b, 30.4 at 17° from the normal to the bc plane and 55 at 17° from c, with a harmonic mean of 28.6. Their density-of-states mass, with all bands and valleys, is 9.01 mₑ. At the edge's own wavevector, the next band of its spin lies 0.12 eV higher. Among the states within 0.1 eV of the edge, that vertical distance falls to about 0.05 eV.", "The valence band comes within 0.02 eV of its top at Γ too.", "Holes, whose edge lies at the zone-boundary point k = (0.5, 0, −0.5): 150 mₑ along b, 580 along c and 16000 normal to the bc plane, with a harmonic mean of 360. Their band comes within 0.02 eV of that edge at Γ, where the gap counts as direct. Their density-of-states mass, with all bands and valleys, is 24.1 mₑ. At the edge's own wavevector, the next band of its spin lies 0.18 eV lower. Among the states within 0.1 eV of the edge, that vertical distance falls to about 0.13 eV."], "on_the_method": {"known_error": "We have no test on magnets or on bands as narrow as its electrons' and holes', whose masses depend strongly on the functional and the U, and whose real carriers often hop as small polarons."}}, "run_times": {"this_property": ["r²SCAN+U single point with band energies, 5 runs (50 atoms, 90 k-points, spin-polarised): from 70 s (bands at 62 k-points) to 3.5 min (bands at 320 k-points) on 16 vCPUs (AMD EPYC), summing to 10 min.", "BoltzTraP2, band interpolation and Boltzmann transport (50 atoms, 20 bands, 195 irreducible k-points): 6 s on 4 vCPUs (Intel Xeon).", "Together these used 2.7 vCPU-hours."]}}